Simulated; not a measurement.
{"formula": "NaTiVCl6", "space_group": "C2/c", "property": "magnetic ground state among collinear orders", "method": {"name": "r²SCAN+U (U = 1.4 eV on Ti and 1 eV on V)", "program": "dft", "known_error": "On oxides and halides with a U in our tests, it told rightly whether a magnet has a net moment or is an antiferromagnet in 158 of 184, missed measured ordered moments by 0.3 μB on average, and gave an order to 10 of 11 that really have none. Its competing phases and elements may have used any of our builds. Put on one zero, their energies agreed within 0.13 meV per atom in nine of ten, but about one magnetic run in fifty ended in another state."}, "notes": ["The moments are spins alone, and a site's is that within a sphere whose radius is about 0.4 of its atom's shortest bond.", "In our tests on five chlorides and bromides, the gap in r²SCAN with a U was up to 1.5 eV too narrow.", "With a U, an order of the d orbitals can distort a crystal far more than it really does."], "caution": "Some of these results are doubtful; see the notes after them.", "values": {"magnetic_order": "ferromagnetic", "kind_of_order_is_decided_in_this_method": false, "net_moment_μB_per_formula_unit": 4.0, "magnetisation_T": 0.22, "site_moments_μB": {"Ti": 0.87, "V": 2.48}, "list_of_orders": [{"order": "parallel spins", "energy_meV_per_magnetic_atom": 0}, {"order": "spins opposed in none of the Ti–V pairs at 3.62 Å, none at 3.67 Å, half at 6.15 Å and none at 7.26 Å", "energy_meV_per_magnetic_atom": 0.1}, {"order": "spins opposed in none of the Ti–V pairs at 3.62 Å, none at 3.67 Å, all at 6.15 Å and none at 7.26 Å", "energy_meV_per_magnetic_atom": 0.2}, {"order": "spins opposed in none of the Ti–V pairs at 3.62 Å, half at 3.67 Å, none at 6.15 Å and none at 7.26 Å", "energy_meV_per_magnetic_atom": 1.4}, {"order": "spins opposed in all of the Ti–V pairs at 3.62 Å, none at 3.67 Å, none at 6.15 Å and all at 7.26 Å", "energy_meV_per_magnetic_atom": 5.4}]}, "structure": {"cell": {"a": 6.367, "b": 10.877, "c": 12.307, "beta": 90.1}, "sites": [["Na", "4a", 0, 0, 0], ["Ti", "4e", 0, 0.334, 0.25], ["V", "4e", 0, 0.6665, 0.25], ["Cl", "8f", 0.1422, 0.4972, 0.3651], ["Cl", "8f", 0.1747, 0.1811, 0.3627], ["Cl", "8f", 0.1816, 0.1758, 0.863]], "relaxed_in": "r²SCAN+U (U = 1.4 eV on Ti and 1 eV on V)", "starting_structure": "a calculated one from the Alexandria database"}, "ground_state": {"method": "r²SCAN+U", "program": "dft", "energy_above_hull_meV_per_atom": 0}, "notes_on_the_results": {"notes": ["By their coarse meshes of k-points, the list's energies can be several meV off.", "The crystal's relaxation began in space group P-31c with 18 atoms in the primitive cell, and didn't keep that symmetry.", "The magnetic order is undecided, since the lowest states are too close to rank with confidence. One of them has opposed spins and no net moment, and the values are for another.", "This is the lowest state found from 24 collinear starts. The list's distances and energies, per Ti or V atom, are from rougher runs with fewer k-points, on the structure relaxed from parallel spins. The gap depends on the order: in r²SCAN+U and on the same k-points, another state, with opposed spins and no net moment, has a gap that is 0.06 eV wider. In the rougher runs, an opposed order at +1.5 meV per Ti or V atom has a gap in r²SCAN+U that is 0.13 eV wider than parallel spins'. The list leaves out further states, from +1.5 up.", "The electrons with a U may settle in several states, and this is the lowest that a search found in this cell. The orbitals with a U have less symmetry than the starting structure, and the atoms were free to follow. A run that starts from free atoms' orbitals, with high parallel spins, ends instead in a metal. That lies 44 meV per atom above the lowest state that a search of the orbitals finds, with both on a starting guess that a learned potential had relaxed and DFT hadn't."]}}